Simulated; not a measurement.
{"formula": "MgAu5Ge", "space_group": "P4/mmm", "property": "orbital make-up of the electronic states", "method": {"name": "r²SCAN, with Löwdin's projections of the states", "program": "our DFT code", "known_error": "In our tests on 61 crystals, our DFT code and VASP agreed within 0.05 eV on a centre and 1 point on a share nine times in ten, but another choice of orbitals often changes a share by 10 to 60% of itself, and typically moves a centre by 0.1 eV, or by 0.3 for an early metal's d and 0.7 for a metal's p."}, "notes": ["Our DFT code projects the states on free atoms' orbitals, made orthogonal by Löwdin's method, and our own script averages over energy, so counts and shares are approximate.", "A shell's centre is the mean energy of the middle 80% of its filled states, over all its element's atoms, and its marks are the means around their 10% and 90% points. Its count includes its share of the bonds, so a formally empty shell has one too.", "Energies are from the Fermi level, and states are counted down to −12 eV, or −17 for Ge 4s and Ge 4p. A shell may have gaps between its marks, so its centre is a mean and needn't be a level. Weight in a distant band can pull a mark far out, and the centre too.", "Densities of states are of both spins, and are converged to about 5%, except beside narrow peaks and in dips. Those at the Fermi level are averaged over about 0.1 eV, so beside a steep edge they take in its tail.", "These states are calculated without spin–orbit coupling, which would split Au 5d."], "caution": "Some of these results are doubtful; see the notes after them.", "values": {"filled_shells": {"Au 5d": {"electrons_per_atom": 9.7, "centre_eV": -4.65, "lower_mark_eV": -6.3, "upper_mark_eV": -2.8}, "Ge 4s": {"electrons_per_atom": 1.7, "centre_eV": -8.92, "lower_mark_eV": -11.2, "upper_mark_eV": -2.0}, "Ge 4p": {"electrons_per_atom": 3.1, "centre_eV": -4.19, "lower_mark_eV": -7.3, "upper_mark_eV": -0.5}}, "states_at_the_fermi_level_per_eV_per_atom": 0.34, "mean_states_per_eV_per_atom_in_ranges_from_the_fermi_level": {"−1.5 to 0 eV": 0.34, "−0.3 to 0 eV": 0.35, "0 to 0.3 eV": 0.32, "0 to 1.5 eV": 0.29}, "shares_at_the_fermi_level_percent": {"Ge 4p": 26, "Au 5d": 21, "Ge 4s": 3, "the rest": 49}, "states_at_the_fermi_level_per_eV_per_atom_of_its_element": {"Au 5d": 0.1, "Ge 4s": 0.079, "Ge 4p": 0.62}}, "structure": {"cell": {"a": 4.224, "c": 7.177}, "sites": [["Mg", "1a", 0, 0, 0], ["Au", "1c", 0.5, 0.5, 0], ["Au", "4i", 0, 0.5, 0.2768], ["Ge", "1b", 0, 0, 0.5]], "relaxed_in": "r²SCAN", "starting_structure": "a calculated one from the Alexandria database"}, "ground_state": {"method": "r²SCAN", "program": "our DFT code", "energy_above_hull_meV_per_atom": 101, "magnetic_order": "none"}, "notes_on_the_results": {"notes": ["Within 1.5 eV of the Fermi level the density of states, per eV and atom and averaged over about 0.1 eV, is highest (0.41) at −0.60 eV. Within 1.5 eV of the Fermi level it is lowest (0.17) at the lower end of that range.", "The rest of the states lies in shells that aren't named, such as most elements' outer s, or in no orbital, as between the atoms. At the Fermi level it is so large that the named shells are a poor description. Most metals' empty p shells aren't projected on, so their neighbours' counts and shares take in part of that weight."]}, "run_times": {"this_property": ["Our DFT code, r²SCAN single point with density of states (7 atoms, 405 k-points, 2,304-point k-mesh for the density of states): 74 s on 4 vCPUs (Intel Xeon)."]}}